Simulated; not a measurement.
{"formula": "Ba3Cu2Zn2As4", "space_group": "P-3m1", "property": "lattice thermal conductivity", "of": {"temperature_K": 300}, "method": {"name": "the phonons' Boltzmann equation with three-phonon, four-phonon and isotope scattering but none by electrons, and wave-like tunnelling between branches, on forces from r²SCAN+rVV10", "program": "The DFT code, phono3py 4.13 and FourPhonon 1.3, with our own scripts for the force constants", "known_error": "In our test of r²SCAN near 300 K on 44 crystals that are bonded in three dimensions, it lay typically 13% above single crystals' measured values and 50% above polycrystals', and one in ten was off by a factor of 2. None of those was a metal or a magnet, or held hydrogen."}, "notes": ["The crystal is taken as perfectly ordered, and any mixing of its elements on one kind of site, as in a solid solution, would usually lower the conductivity, and greatly if their masses differ widely.", "The conductivity is a mean over directions, for the perfect lattice as it is at 0 K, whether or not that survives to this temperature.", "The force constants were fitted to the forces in 92 randomly displaced supercells, without the long-range forces of Born charges, which need a gap.", "The strongest bonds set the cubic forces' share, which says little of a loosely held atom.", "The carriers' medians are weighted by the heat that each mode carries, and that of the free path needn't be the product of the other two. These medians follow whichever modes still carry the heat, so more scattering can raise them.", "Branches are counted from the lowest at each wavevector.", "The phonons' mesh has 675 wavevectors, and a listed mode's share of the heat is that of all its equivalent wavevectors together. The modes nearest Γ also stand for the longer waves that the mesh misses, so their shares, and those of the lowest frequencies, depend on the mesh.", "Tunnelling between branches is in the conductivity, and is left out of the shares of the heat and of the medians.", "An element's sites are numbered in the order in which the structure lists them.", "The heat capacity and the diffusivity too are the vibrations' alone.", "The supercells' electrons are smeared by 0.2 eV, which weakens any anomaly that comes from the Fermi surface.", "Wavevectors q are in the reciprocal axes of the conventional cell."], "caution": "The crystal's structure or ground state is in some doubt; see the notes after the results.", "structure": {"cell": {"a": 4.295, "c": 16.722}, "sites": [["Ba", "1a", 0, 0, 0], ["Ba", "2c", 0, 0, 0.2753], ["Cu", "2d", "1/3", "2/3", 0.1381], ["Zn", "2d", "1/3", "2/3", 0.5566], ["As", "2d", "1/3", "2/3", 0.4027], ["As", "2d", "1/3", "2/3", 0.8624]], "relaxed_in": "r²SCAN+rVV10", "starting_structure": "a calculated one from the Alexandria database"}, "values": {"conductivity_W_per_m_K": 3.4, "conductivity_by_axis_W_per_m_K": {"a": 3.9, "b": 3.9, "c": 2.5}, "isotopically_pure_conductivity_W_per_m_K": 3.4, "conductivity_in_100_nm_grains_W_per_m_K": 2.3, "conductivity_by_axis_within_one_100_nm_grain_W_per_m_K": {"a": 2.7, "b": 2.7, "c": 1.4}, "frequency_below_which_heat_is_carried_in_100_nm_grains_cm-1": {"50%": 58, "90%": 107}, "percent_of_heat_by_the_lowest_three_branches_in_100_nm_grains": 46, "lattice_thermal_diffusivity_mm2_per_s": 2.1, "isochoric_heat_capacity_MJ_per_m3_K": 1.65, "heat_carriers": {"median_free_path_nm": 36, "median_speed_km_per_s": 2.1, "median_lifetime_ps": 15, "percent_of_heat_capacity_that_carries_half_the_heat": 0.98}, "frequency_below_which_heat_is_carried_cm-1": {"50%": 43, "90%": 98}, "percent_of_heat_by_frequency_cm-1": {"0 to 20": 7, "20 to 40": 39, "40 to 60": 21, "60 to 80": 17, "80 to 100": 7, "100 to 120": 4, "over 120": 5}, "percent_of_heat_by_branch": {"1": 19, "2": 19, "3": 19, "4": 7, "5": 10, "6": 2, "7 to 33": 23}, "modes_that_carry_the_most_heat": [{"branch": 3, "at": "q = (1/15, 0, 0)", "equivalent_wavevectors": 6, "frequency_cm-1": 26, "speed_km_per_s": 4.3, "lifetime_ps": 60, "percent_of_heat": 7.8}, {"branch": 3, "at": "q = (0, 0, 1/3)", "equivalent_wavevectors": 2, "frequency_cm-1": 27, "speed_km_per_s": 4.0, "lifetime_ps": 93, "percent_of_heat": 4.6}, {"branch": 2, "at": "q = (1/15, 0, 0)", "equivalent_wavevectors": 6, "frequency_cm-1": 15, "speed_km_per_s": 2.5, "lifetime_ps": 77, "percent_of_heat": 3.5}, {"branch": 2, "at": "q = (0, 1/15, 1/3)", "equivalent_wavevectors": 6, "frequency_cm-1": 22, "speed_km_per_s": 2.4, "lifetime_ps": 83, "percent_of_heat": 3.3}, {"branch": 1, "at": "q = (1/15, 0, 1/3)", "equivalent_wavevectors": 6, "frequency_cm-1": 21, "speed_km_per_s": 2.3, "lifetime_ps": 77, "percent_of_heat": 2.9}, {"branch": 5, "at": "q = (0, 1/15, 1/3)", "equivalent_wavevectors": 6, "frequency_cm-1": 37, "speed_km_per_s": 3.8, "lifetime_ps": 25, "percent_of_heat": 2.5}, {"branch": 5, "at": "q = (1/15, 1/15, 1/3)", "equivalent_wavevectors": 12, "frequency_cm-1": 50, "speed_km_per_s": 3.8, "lifetime_ps": 16, "percent_of_heat": 2.4}, {"branch": 1, "at": "q = (1/15, 0, 0)", "equivalent_wavevectors": 6, "frequency_cm-1": 14, "speed_km_per_s": 2.4, "lifetime_ps": 54, "percent_of_heat": 2.2}], "heat_capacity_weighted_anharmonic_linewidth_percent_of_frequency": 2.0, "cubic_forces_at_classical_thermal_displacements_percent_of_harmonic": 23, "four_phonon_percent_of_heat_carrying_phonons_scattering": 6, "tunnelling_percent_of_conductivity": 4}, "ground_state": {"method": "r²SCAN+rVV10", "program": "dft", "energy_above_hull_meV_per_atom": 21, "magnetic_order": "none"}, "notes_on_the_results": {"notes": ["In r²SCAN+rVV10 the crystal has no gap, or one of under 0.1 eV. Heat that electrons carry, which is most of a good metal's, is left out, and so is their scattering of phonons. In our test, InAs, InSb and black phosphorus, whose calculated gaps are under 0.1 eV, came within 13% of their measured conductivities. Cu, TiC and θ-TaN came within 15% of the lattice's part in published calculations that have that scattering, but W was 4 times as high. Al was about 2 to 3.5 times as high as published even without it. TiN, HfN, TaC and NbC, which were checked for their high values, were 4 to 9 times as high as published lattice parts.", "The conductivity would be 6% higher without four-phonon scattering, and 2% lower in the relaxation-time approximation.", "Our own correction for the longest sound waves, which phono3py's mesh samples poorly, gives 13% of the conductivity.", "The grains' walls are taken to scatter every phonon. The conductivity in grains includes 0.15 W/(m K) of tunnelling, which was calculated again with the walls' scattering added to the modes' widths. The values by axis within one grain include tunnelling.", "Tunnelling isn't calculated again for the mean values without four-phonon scattering and with one isotope of each element, but is held at 0.15 W/(m K).", "By the fitted force constants, the lowest optical mode at Γ is 36 cm⁻¹, moving the atoms mostly perpendicular to c, with 37% of its kinetic energy on Ba (37% on Ba2), 35% on As (28% on As1) and 21% on Zn; and the lowest mode of the waves that double the cell, at A, is 21 cm⁻¹, moving the atoms mostly perpendicular to c, with 46% of its kinetic energy on Ba (25% on Ba2 and 21% on Ba1), 30% on As (19% on As2 and 11% on As1) and 17% on Cu. Under 40 cm⁻¹ the fit can be off by tens of cm⁻¹, and can hide a weak instability. A mode can be low because its atoms are heavy, so these shares needn't show which atom is held most loosely.", "A separate calculation of its harmonic spectrum, by frozen waves, found no imaginary mode at its own wavevectors.", "The remaining notes are on the crystal's structure and ground state.", "The ground state's bands, in r²SCAN+rVV10, touch or overlap only slightly, and that functional can close a real gap."]}, "run_times": {"this_property": ["Drawing of randomly displaced supercells: 1 s on 4 vCPUs (Intel Xeon).", "r²SCAN+rVV10 single point, 96 runs: from 19 s (33 atoms, 36 k-points) to 66 s (44 atoms, 24 k-points) on 16 vCPUs, summing to 63 min.", "phono3py and FourPhonon, phonon Boltzmann transport with three-phonon scattering and randomly sampled four-phonon processes, after a fit of force constants to given forces (11 atoms, 675 three-phonon q-points): 2.5 min on 16 vCPUs (Intel Xeon).", "Together these used 18 vCPU-hours."]}}